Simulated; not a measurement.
{"formula": "PdCrSbO6", "space_group": "P4_2nm", "property": "dielectric response", "method": {"name": "r²SCAN+U (U = 1 eV on Cr) finite displacements for the vibrations and the Born charges, by forces and Berry phases, and PBEsol+U (U = 2.8 eV on Cr) perturbation theory for the electronic permittivity, at 0 K, in its magnetic order", "program": "dft", "known_error": "In our tests on magnetic insulators, nearly all with a U, PBEsol's electronic permittivity on its own structures was typically 17% above the measured one (17 crystals, whose mean errors ran from 5 to 40%), and in CrN, where it stood in as it does here, both permittivities were about 35% above those of one measured film."}, "notes": ["The indices and the reflectance, at normal incidence, hold well below the gap and above the vibrations, and the polarisability is by Clausius and Mossotti's relation. A single permittivity is a mean over directions, and the single index and the reflectance follow from the mean electronic permittivity. The principal indices are listed lowest first, and the birefringence is their spread.", "Tensors have x along a and y in the plane of a and b, and a Born tensor is that of the atom at its site's listed position, with a row for each direction of the field. An element's sites are numbered in the structure's order.", "The listed frequencies are harmonic, at Γ and transverse, with each degenerate set given once. Stability away from Γ wasn't calculated.", "The static permittivity is for a cell that keeps its shape, so it leaves out any part from a piezoelectric strain.", "The values leave out spin–orbit coupling.", "The remaining notes are on the crystal's structure and ground state.", "In our tests on oxides, the gap in r²SCAN with a U missed measured ones by 0.5 eV on average, and was about as often too wide as too narrow.", "r²SCAN+U can choose the wrong magnetic order, or give one to a crystal that really has none."], "caution": "Some of these results are doubtful; see the notes after them.", "structure": {"cell": {"a": 4.572, "c": 9.241}, "sites": [["Pd", "2a", 0, 0, 0], ["Cr", "2a", 0, 0, 0.333], ["Sb", "2a", 0, 0, 0.6658], ["O", "4c", 0.1925, 0.1925, 0.1689], ["O", "4c", 0.1924, 0.1924, 0.4993], ["O", "4c", 0.1946, 0.1946, 0.8315]], "relaxed_in": "r²SCAN+U (U = 1 eV on Cr)", "starting_structure": "a calculated one from the Alexandria database"}, "values": {"static_permittivity": 13.9, "electronic_permittivity": 8.42, "ionic_permittivity": 5.43, "refractive_index": 2.9, "principal_refractive_indices": [2.823, 2.823, 3.053], "birefringence": 0.23, "reflectance_below_the_gap": 0.238, "electronic_polarisability_Å3_per_formula_unit": 16.4, "static_permittivity_tensor": [[14.1, 0, 0], [0, 14.1, 0], [0, 0, 13.4]], "electronic_permittivity_tensor": [[7.97, 0, 0], [0, 7.97, 0], [0, 0, 9.32]], "born_charges_e": [{"site": "Pd", "mean": 3.43, "tensor": [[3.21, -1.03, 0], [-1.03, 3.21, 0], [0, 0, 3.87]]}, {"site": "Cr", "mean": 3.16, "tensor": [[3.0, -0.88, 0], [-0.88, 3.0, 0], [0, 0, 3.49]]}, {"site": "Sb", "mean": 5.49, "tensor": [[5.51, -1.09, 0], [-1.09, 5.51, 0], [0, 0, 5.46]]}, {"site": "O1", "mean": -2.06, "tensor": [[-1.85, -0.94, -0.14], [-0.94, -1.85, -0.14], [-0.35, -0.35, -2.48]]}, {"site": "O2", "mean": -2.1, "tensor": [[-2.29, -1.29, 0.12], [-1.29, -2.29, 0.12], [-0.21, -0.21, -1.71]]}, {"site": "O3", "mean": -1.88, "tensor": [[-1.71, -0.7, 0.32], [-0.7, -1.71, 0.32], [0.24, 0.24, -2.22]]}], "infrared_active_frequencies_cm-1": [131, 180, 211, 250, 268, 287, 304, 313, 338, 364, 520, 552, 571, 577, 583, 594, 598, 604, 679, 681, 751, 756], "permittivity_that_each_adds": [0.0, 0.05, 0.43, 0.51, 0.66, 0.14, 0.09, 0.17, 0.6, 0.0, 0.06, 0.03, 1.01, 0.28, 0.16, 0.33, 0.0, 0.18, 0.71, 0.02, 0.0, 0.0], "other_optical_frequencies_cm-1": [72, 189, 201, 240, 264, 303, 323, 329, 345, 572, 632, 653, 700, 752, 764], "highest_polar_longitudinal_frequency_cm-1": 756}, "ground_state": {"method": "r²SCAN+U", "program": "dft", "energy_above_hull_meV_per_atom": 7, "magnetic_order": "antiferromagnetic"}, "notes_on_the_results": {"notes": ["Perturbation theory here doesn't take r²SCAN with spin, so the electronic permittivity is PBEsol+U's, on the same structure. HSE06 gave no electronic permittivity. The response to a field didn't converge with the k-points of our usual mesh, and no finer one was run. So PBEsol stood in for HSE06, with a U of 2.8 eV on Cr. In our tests PBEsol+U's value was 8 to 34% above HSE06's in seven magnets, and 81% in one with a narrow gap, so it doesn't compare well with another crystal's in HSE06.", "Of the 5.43 that the ions add to the mean permittivity, 1.01 comes from the vibration at 571 cm⁻¹ (kinetic energy 78% O and 12% Pd), 0.71 from that at 679 cm⁻¹ (91% O) and 0.66 from that at 268 cm⁻¹ (77% O and 19% Sb). The lowest vibration that adds 0.1 or more is at 211 cm⁻¹ (71% O and 23% Sb), and adds 0.43. The polar vibrations' mean frequency, weighted by what each adds and taken over inverse squares, is 349 cm⁻¹.", "The lowest optical vibration's kinetic energy is 100% O, and the highest one's 99% O.", "With so narrow a gap the electronic permittivity can be far off.", "For comparison, the crystal was relaxed again and calculated wholly in PBEsol, with a U of 2.8 eV on Cr. Its volume there is 0.2% smaller. Its gap on the k-mesh is then 0.56 eV. That gives a mean electronic permittivity of 8.35 and no firm static one, with the lowest vibration at 36i cm⁻¹. That relaxation, and any run in PBEsol with phonons or Berry phases, count in this record's times, but not in its values."]}, "run_times": {"this_property": ["r²SCAN+U finite-difference Γ-point phonons with their ground state (36 atoms, 75 k-points, spin-polarised): 20 min on 16 vCPUs (Intel Xeon).", "r²SCAN+U single point with Berry-phase polarisation, 22 runs (36 atoms, 6×6×6 k-mesh, spin-polarised): 53 s to 5.0 min each on 16 vCPUs, summing to 58 min.", "HSE06 single point (36 atoms, 32 k-points, spin-polarised): 2.4 min on 16 vCPUs (Intel Xeon).", "HSE06 DFPT permittivity and Born charges with their ground state (36 atoms, 32 k-points, spin-polarised): 67 min on 32 vCPUs (Intel Xeon).", "PBEsol+U single point (36 atoms, 32 k-points, spin-polarised): 25 s on 4 vCPUs (AMD EPYC).", "PBEsol+U single point, 3 runs (36 atoms, spin-polarised): from 13 s (100 k-points) to 21 s (128 k-points) on 16 vCPUs (AMD EPYC), summing to 52 s.", "PBEsol+U single point with band energies, 6 runs (36 atoms, 100 k-points, spin-polarised): from 24 s (bands at 24 k-points) to 57 s (bands at 39 k-points) on 16 vCPUs, summing to 4.0 min.", "PBEsol+U DFPT permittivity and Born charges with their ground state (36 atoms, 100 k-points, further k-points of its own for the field's response, spin-polarised): 4.3 min on 16 vCPUs (Intel Xeon).", "PBEsol+U relaxation (36 atoms, 75 k-points, spin-polarised, 5 steps): 26 s on 16 vCPUs (AMD EPYC).", "PBEsol+U DFPT Γ-point phonons, permittivity and Born charges with their ground state (36 atoms, 100 k-points, further k-points of its own for the field's response, spin-polarised): 18 min on 16 vCPUs (Intel Xeon).", "Together these used 65 vCPU-hours."]}}